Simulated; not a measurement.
{"formula": "TeSe2", "space_group": "C2/m", "property": "electric field gradients and quadrupole couplings", "method": {"name": "r²SCAN+rVV10", "program": "dft", "known_error": "In our tests on 74 crystals, 83 quadrupole couplings of various elements lay typically 10% from the measured ones, and within 25% four times in five, though small ones can be far off."}, "notes": ["The gradients are for atoms at rest. Vzz is the tensor's principal value of largest size.", "Spin–orbit coupling is left out, which can move the gradients at and beside Te. In our tests it moved some heavy elements' by next to nothing, and Bi's in Bi₂Se₃ by over half.", "The remaining notes are on the crystal's structure and ground state.", "Without spin–orbit coupling, a narrow gap in r²SCAN+rVV10 of a compound of Sb, Te, Hg or Tl can be too wide as well as too narrow."], "structure": {"cell": {"a": 10.18, "b": 3.925, "c": 5.105, "beta": 109.18}, "sites": [["Te", "2a", 0, 0, 0], ["Se", "4i", 0.4044, 0, 0.5841]], "relaxed_in": "r²SCAN+rVV10", "starting_structure": "a calculated one from the Alexandria database"}, "values": {"sites": {"Te": {"Vzz_1e21_V_per_m2": -112, "asymmetry": 0.04}, "Se": {"Vzz_1e21_V_per_m2": 37.2, "asymmetry": 0.03, "Vzz_axis": "towards a neighbouring Se"}}}, "ground_state": {"method": "r²SCAN+rVV10", "program": "dft", "energy_above_hull_meV_per_atom": 58, "magnetic_order": "none"}, "notes_on_the_results": {"notes": ["By Löwdin's projections, Se's p orbital along the axis of Vzz holds 1.08 electrons, and the two across it 1.54 each on average. These counts move charge from anions to cations, so they compare only between sites with like neighbours, and to about 0.03 electron. In our tests such counts followed large changes of a gradient, but not always those of about 10%.", "The remaining notes are on the crystal's structure and ground state.", "The crystal lies 58 meV per atom above another structure of this formula, one from the Materials Project in space group C2, whose strongest bonds, judged by their lengths, form chains."]}, "run_times": {"this_property": ["r²SCAN+rVV10 single point with electric field gradients (3 atoms, 420 k-points): 8 s on 4 vCPUs (AMD EPYC).", "r²SCAN+rVV10 single point (3 atoms, 420 k-points): 10 s on 4 vCPUs (AMD EPYC).", "Together these used 72 vCPU-seconds."]}}